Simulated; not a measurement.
{"series": "Ions by the loss of X from CdX, in the gas", "what_changes": "the ligand X", "about": "These values are gathered from the members' own records, and the series may have further members that aren't given here. A pair of members is compared in the methods that have both. The methods disagree on it if two put it in opposite orders, each by more than any stated margin, and it's otherwise too close to tell if one is within that margin. Signs are counted likewise. A percentage is null where the mean size is within the margin. Agreement between methods doesn't show that they're right.", "quantities": [{"quantity": "the threshold at 0 K of dissociative attachment, with the electron on what is lost, in eV", "methods_and_checks": ["A threshold is the least energy that an electron has to bring for the parts at rest, with no barrier or resonance calculated, and a negative one means that the step gives out energy. Single points in PySCF, in a triple-zeta basis with diffuse functions (quadruple zeta for CCSD(T)), on ωB97X-D3(BJ) structures, with a shared spin–orbit shift and, unless the value is vertical, zero-point energy. A member may never have been made. Each ion has the lowest form that any start reached. Other isomers weren't searched for, and may lie lower. Thresholds of attachment aren't checked against measurements."], "members": [{"member": "e⁻ + CdH → Cd + H⁻ (X = H)", "ωB97M-V": 0.06, "PBE0-D3(BJ)": 0.18, "r²SCAN-D4": 0.24, "B2GP-PLYP-D3(BJ)": 0.11, "CCSD(T)": -0.06}, {"member": "e⁻ + CdMe → Cd + CH3⁻ (X = Me)", "ωB97M-V": 0.41, "PBE0-D3(BJ)": 0.54, "r²SCAN-D4": 0.56, "B2GP-PLYP-D3(BJ)": 0.4, "CCSD(T)": 0.29}, {"member": "e⁻ + CdF → Cd + F⁻ (X = F)", "ωB97M-V": -0.74, "PBE0-D3(BJ)": -0.71, "r²SCAN-D4": -0.56, "B2GP-PLYP-D3(BJ)": -0.9, "CCSD(T)": -0.9}, {"member": "e⁻ + CdCl → Cd + Cl⁻ (X = Cl)", "ωB97M-V": -1.59, "PBE0-D3(BJ)": -1.51, "r²SCAN-D4": -1.45, "B2GP-PLYP-D3(BJ)": -1.67, "CCSD(T)": -1.72}, {"member": "e⁻ + CdBr → Cd + Br⁻ (X = Br)", "ωB97M-V": -1.74, "PBE0-D3(BJ)": -1.66, "r²SCAN-D4": -1.61, "B2GP-PLYP-D3(BJ)": -1.79, "CCSD(T)": -1.89}, {"member": "e⁻ + CdI → Cd + I⁻ (X = I)", "ωB97M-V": -1.93, "PBE0-D3(BJ)": -1.83, "r²SCAN-D4": -1.8, "B2GP-PLYP-D3(BJ)": -1.93, "CCSD(T)": -2.08}, {"member": "e⁻ + Cd(OH) → Cd + OH⁻ (X = OH, hydroxo)", "ωB97M-V": -0.3, "PBE0-D3(BJ)": -0.22, "r²SCAN-D4": -0.11, "B2GP-PLYP-D3(BJ)": -0.42, "CCSD(T)": -0.47}], "agreement": {"margin": 0.05, "all methods": {"on_each_member's_sign": {"agree": 6, "disagree": 1}, "on_each_pair's_order": {"agree": 21, "disagree": 0}}, "PBE0-D3(BJ) against ωB97M-V": {"on_each_member's_sign": {"agree": 7, "disagree": 0}, "on_each_pair's_order": {"agree": 21, "disagree": 0}, "mean_difference": 0.0886, "mean_absolute_difference_as_percent_of_the_mean_size": 9.2, "mean_absolute_difference_in_changes_between_members_as_percent_of_their_mean_size": 3.4}, "r²SCAN-D4 against ωB97M-V": {"on_each_member's_sign": {"agree": 7, "disagree": 0}, "on_each_pair's_order": {"agree": 21, "disagree": 0}, "mean_difference": 0.157, "mean_absolute_difference_as_percent_of_the_mean_size": 16.2, "mean_absolute_difference_in_changes_between_members_as_percent_of_their_mean_size": 2.7}, "B2GP-PLYP-D3(BJ) against ωB97M-V": {"on_each_member's_sign": {"agree": 7, "disagree": 0}, "on_each_pair's_order": {"agree": 21, "disagree": 0}, "mean_difference": -0.0529, "mean_absolute_difference_as_percent_of_the_mean_size": 6.9, "mean_absolute_difference_in_changes_between_members_as_percent_of_their_mean_size": 7.9}, "CCSD(T) against ωB97M-V": {"on_each_member's_sign": {"agree": 6, "disagree": 1}, "on_each_pair's_order": {"agree": 21, "disagree": 0}, "mean_difference": -0.143, "mean_absolute_difference_as_percent_of_the_mean_size": 14.8, "mean_absolute_difference_in_changes_between_members_as_percent_of_their_mean_size": 2.1}}}, {"quantity": "the threshold at 0 K of dissociative ionisation, in eV", "methods_and_checks": ["A threshold is the least energy that an electron has to bring for the parts at rest, with no barrier or resonance calculated, and a negative one means that the step gives out energy. Single points in PySCF, in a triple-zeta basis with diffuse functions (quadruple zeta for CCSD(T)), on ωB97X-D3(BJ) structures, with a shared spin–orbit shift and, unless the value is vertical, zero-point energy. A member may never have been made. Each ion has the lowest form that any start reached. Other isomers weren't searched for, and may lie lower. The check that follows covers only the members that are marked as within it. On 16 measured thresholds of dissociative ionisation (of halomethanes, three hydrides and three carbonyls), ωB97M-V is off by a mean of 0.25 eV (2.1%), which passes the limit of 3% that was set beforehand, as do its trends."], "members": [{"member": "e⁻ + CdH → Cd⁺ + H + 2 e⁻ (X = H)", "ωB97M-V": 9.62, "PBE0-D3(BJ)": 9.53, "r²SCAN-D4": 9.77, "B2GP-PLYP-D3(BJ)": 9.46, "CCSD(T)": 9.62}, {"member": "e⁻ + CdMe → Cd⁺ + CH3 + 2 e⁻ (X = Me)", "ωB97M-V": 9.26, "PBE0-D3(BJ)": 9.23, "r²SCAN-D4": 9.28, "B2GP-PLYP-D3(BJ)": 9.2, "CCSD(T)": 9.31}, {"member": "e⁻ + CdF → Cd⁺ + F + 2 e⁻ (X = F)", "ωB97M-V": 11.39, "PBE0-D3(BJ)": 11.28, "r²SCAN-D4": 11.58, "B2GP-PLYP-D3(BJ)": 11.3, "CCSD(T)": 11.4}, {"member": "e⁻ + CdCl → Cd⁺ + Cl + 2 e⁻ (X = Cl)", "ωB97M-V": 10.8, "PBE0-D3(BJ)": 10.78, "r²SCAN-D4": 10.98, "B2GP-PLYP-D3(BJ)": 10.69, "CCSD(T)": 10.76}, {"member": "e⁻ + CdBr → Cd⁺ + Br + 2 e⁻ (X = Br)", "ωB97M-V": 10.29, "PBE0-D3(BJ)": 10.37, "r²SCAN-D4": 10.57, "B2GP-PLYP-D3(BJ)": 10.29, "CCSD(T)": 10.33}, {"member": "e⁻ + CdI → Cd⁺ + I + 2 e⁻ (X = I)", "ωB97M-V": 9.79, "PBE0-D3(BJ)": 9.9, "r²SCAN-D4": 10.05, "B2GP-PLYP-D3(BJ)": 9.83, "CCSD(T)": 9.82}, {"member": "e⁻ + Cd(OH) → Cd⁺ + OH + 2 e⁻ (X = OH, hydroxo)", "ωB97M-V": 10.2, "PBE0-D3(BJ)": 10.13, "r²SCAN-D4": 10.35, "B2GP-PLYP-D3(BJ)": 10.17, "CCSD(T)": 10.27}], "agreement": {"margin": 0.05, "all methods": {"on_each_member's_sign": {"agree": 7, "disagree": 0}, "on_each_pair's_order": {"agree": 21, "disagree": 0}}, "PBE0-D3(BJ) against ωB97M-V": {"on_each_member's_sign": {"agree": 7, "disagree": 0}, "on_each_pair's_order": {"agree": 21, "disagree": 0}, "mean_difference": -0.0186, "mean_absolute_difference_as_percent_of_the_mean_size": 0.7, "mean_absolute_difference_in_changes_between_members_as_percent_of_their_mean_size": 11.4}, "r²SCAN-D4 against ωB97M-V": {"on_each_member's_sign": {"agree": 7, "disagree": 0}, "on_each_pair's_order": {"agree": 21, "disagree": 0}, "mean_difference": 0.176, "mean_absolute_difference_as_percent_of_the_mean_size": 1.7, "mean_absolute_difference_in_changes_between_members_as_percent_of_their_mean_size": 11.2}, "B2GP-PLYP-D3(BJ) against ωB97M-V": {"on_each_member's_sign": {"agree": 7, "disagree": 0}, "on_each_pair's_order": {"agree": 21, "disagree": 0}, "mean_difference": -0.0586, "mean_absolute_difference_as_percent_of_the_mean_size": 0.7, "mean_absolute_difference_in_changes_between_members_as_percent_of_their_mean_size": 9.5}, "CCSD(T) against ωB97M-V": {"on_each_member's_sign": {"agree": 7, "disagree": 0}, "on_each_pair's_order": {"agree": 21, "disagree": 0}, "mean_difference": 0.0229, "mean_absolute_difference_as_percent_of_the_mean_size": 0.3, "mean_absolute_difference_in_changes_between_members_as_percent_of_their_mean_size": 5.0}}}]}